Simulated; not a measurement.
{"formula": "C5H5BO4", "space_group": "P2_1/c", "property": "orbital make-up of the electronic states", "method": {"name": "r²SCAN+rVV10, with Löwdin's projections of the states", "program": "our DFT code", "known_error": "In our tests on 61 crystals, our DFT code and VASP agreed within 0.05 eV on a centre and 1 point on a share nine times in ten, but another choice of orbitals often changes a share by 10 to 60% of itself, and typically moves a centre by 0.1 eV, or by 0.3 for an early metal's d and 0.7 for a metal's p."}, "notes": ["Our DFT code projects the states on free atoms' orbitals, made orthogonal by Löwdin's method, and our own script averages over energy, so counts and shares are approximate.", "A shell's centre is the mean energy of the middle 80% of its filled states, over all its element's atoms, and its marks are the means around their 10% and 90% points. Its count includes its share of the bonds, so a formally empty shell has one too.", "What a shell has below the lowest energy that is counted, as in the 2s bands of N, O and F, is left out, so its count can be short.", "Energies are from the valence-band top, and states are counted down to −12 eV. A shell may have gaps between its marks, so its centre is a mean and needn't be a level. Weight in a distant band can pull a mark far out, and the centre too.", "The shares of the highest filled and the lowest empty state are means over any states that are degenerate with them. Those within 0.3 eV can differ, since a flatter band nearby can outweigh that state.", "The rest of the states lies in shells that aren't named, such as most elements' outer s, or in no orbital, as between the atoms.", "The remaining notes are on the crystal's structure and ground state.", "In a crystal of molecules, the gap in r²SCAN+rVV10 was typically 35 to 45% narrower than by G₀W₀ in our tests."], "structure": {"cell": {"a": 3.566, "b": 14.152, "c": 11.149, "beta": 96.02}, "sites": [["C", "4e", 0.0606, 0.1321, 0.1908], ["C", "4e", 0.0854, 0.7427, 0.9236], ["C", "4e", 0.129, 0.5976, 0.411], ["C", "4e", 0.2228, 0.6778, 0.4861], ["C", "4e", 0.4133, 0.6786, 0.6066], ["H", "4e", 0.1898, 0.1006, 0.2729], ["H", "4e", 0.2272, 0.5391, 0.0782], ["H", "4e", 0.2004, 0.5247, 0.4295], ["H", "4e", 0.2359, 0.0959, 0.7028], ["H", "4e", 0.4558, 0.7483, 0.6491], ["B", "4e", 0.0816, 0.6347, 0.9522], ["O", "4e", 0.0873, 0.2284, 0.1847], ["O", "4e", 0.1048, 0.0721, 0.6258], ["O", "4e", 0.2686, 0.6057, 0.0579], ["O", "4e", 0.4784, 0.1064, 0.839]], "relaxed_in": "r²SCAN+rVV10", "starting_structure": "a measured one from the Crystallography Open Database"}, "values": {"filled_shells": {"C 2p": {"electrons_per_atom": 2.7, "centre_eV": -5.2, "lower_mark_eV": -10.0, "upper_mark_eV": -0.9}, "H 1s": {"electrons_per_atom": 0.6, "centre_eV": -7.02, "lower_mark_eV": -10.0, "upper_mark_eV": -2.9}, "B 2p": {"electrons_per_atom": 1.3, "centre_eV": -5.66, "lower_mark_eV": -9.0, "upper_mark_eV": -3.4}, "O 2p": {"electrons_per_atom": 4.6, "centre_eV": -4.73, "lower_mark_eV": -8.9, "upper_mark_eV": -1.6}}, "shares_within_0.3_eV_of_the_valence_band_top_percent": {"C 2p": 92, "O 2p": 6, "B 2p": 1, "the rest": 1}, "shares_within_0.3_eV_of_the_conduction_band_bottom_percent": {"C 2p": 61, "O 2p": 30, "B 2p": 6, "the rest": 3}, "shares_of_the_highest_filled_state_percent": {"C 2p": 92, "O 2p": 7, "B 2p": 1}, "shares_of_the_lowest_empty_state_percent": {"C 2p": 61, "O 2p": 31, "B 2p": 5, "the rest": 3}}, "ground_state": {"method": "r²SCAN+rVV10", "program": "our DFT code", "energy_above_hull_meV_per_atom": 308, "magnetic_order": "none"}, "notes_on_the_results": {"notes": ["The remaining notes are on the crystal's structure and ground state.", "Its volume ends 5% smaller than in the measured structure from which it began. The calculation leaves out thermal and zero-point expansion."]}, "run_times": {"this_property": ["Our DFT code, r²SCAN+rVV10 single point with density of states (60 atoms, 63 k-points, 320-point k-mesh for the density of states): 91 s on 16 vCPUs (AMD EPYC)."]}}